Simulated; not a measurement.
{"formula": "Y5Ir2Ag", "space_group": "I4/mcm", "property": "Mössbauer parameters", "of": {"nucleus": "193Ir"}, "method": {"name": "r²SCAN", "program": "dft", "known_error": "These runs use's own PAW data, which differ from the ground state's."}, "notes": ["Spin–orbit coupling is left out, which can move the gradients at and beside Ir. In our tests it moved some heavy elements' by next to nothing, and Bi's in Bi₂Se₃ by over half."], "values": {"sites": {"Ir": {"isomer_shift_mm_per_s": 2.58, "quadrupole_splitting_mm_per_s": -2.12, "Vzz_1e21_V_per_m2": -13.2, "asymmetry": 0.51, "Vzz_axis": "at right angles to c (towards a neighbouring Ir)"}}}, "structure": {"cell": {"a": 7.692, "c": 13.513}, "sites": [["Y", "4c", 0, 0, 0], ["Y", "16l", 0.1601, 0.6601, 0.1353], ["Ir", "8h", 0.3597, 0.8597, 0], ["Ag", "4a", 0, 0, 0.25]], "relaxed_in": "r²SCAN", "starting_structure": "a calculated one from the Alexandria database"}, "ground_state": {"method": "r²SCAN", "program": "dft", "energy_above_hull_meV_per_atom": 4, "magnetic_order": "none"}, "notes_on_the_results": {"notes": ["The parameters are for atoms at rest. Velocities are for the γ ray of 73 keV. The splitting has the sign of eQVzz, for the ground level's tabulated quadrupole moment Q of +751 mb (Stone, IAEA, INDC(NDS)-0833, 2021).", "By Löwdin's projections in the DFT code, Ir's d orbitals hold 8.17 electrons, and dxy + dx²−y² − (dxz + dyz)/2 − dz² is +0.02, with z along the axis of Vzz. These counts move charge from anions to cations, so they compare only between sites with like neighbours, and to about 0.03 electron. A positive imbalance makes Vzz more positive, but uneven p orbitals, which aren't counted, often outweigh it.", "The isomer shift is against Ir metal, from the density at the nucleus by a straight line that is fitted to the measured shifts of 7 sites. So few sites make the known error itself unsure, and five of them are complex ions, which we calculated in salts of our own choice."]}, "run_times": {"this_property": ["r²SCAN single point with electric field gradients (16 atoms, 600 k-points): 2.9 min on 4 vCPUs (Intel Xeon).", "r²SCAN single point with electric field gradients on a coarser k-mesh as a check (16 atoms, 245 k-points): 2.3 min on 4 vCPUs (Intel Xeon).", "r²SCAN single point (16 atoms, 245 k-points): 46 s on 4 vCPUs (AMD EPYC).", "Together these used 24 vCPU-minutes."]}}